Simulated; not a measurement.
{"formula": "MgBeSi2P4", "space_group": "I-4", "property": "point defect", "of": {"defect": "Al on Si's site", "site": ["Si", "2d", 0, 0.5, 0.75]}, "method": {"name": "r²SCAN supercell at one k-point, searched from several starting structures in PBEsol, corrected for its size, and set against HSE06's band edges", "program": "VASP 6.6.1, with our DFT code for the band edges and the permittivity, and pydefect 0.10.1 for the correction", "known_error": "Twenty-four acceptors' levels were 0.26 eV from measured ones on average, and mostly too deep; formation energies were 0.5 eV off for Schottky and Frenkel pairs, nearly all in halides, and a like calculation of neutral oxygen vacancies was 0.8 eV off."}, "notes": ["The remaining notes are on the crystal's structure and ground state.", "The gap in r²SCAN is typically 20 to 30% too narrow, by our tests."], "caution": "Some of these results are doubtful; see the notes after them.", "structure": {"cell": {"a": 5.368, "c": 10.417}, "sites": [["Mg", "2a", 0, 0, 0], ["Be", "2c", 0, 0.5, 0.25], ["Si", "2b", 0, 0, 0.5], ["Si", "2d", 0, 0.5, 0.75], ["P", "8g", 0.2288, 0.2354, 0.3657]], "relaxed_in": "r²SCAN", "starting_structure": "a calculated one from the Open Quantum Materials Database"}, "values": {"host_band_gap_eV": 1.98, "stable_charges": [0, -1], "transition_levels": [{"charges": "0/-1", "above_valence_band_eV": 0.21, "below_conduction_band_eV": 1.77, "kind": "probably a shallow acceptor"}], "formation_energy_with_fermi_level_at_valence_band_top_eV": {"0": 1.33, "-1": 1.54}, "formation_energy_with_fermi_level_in_mid_gap_eV": 0.55, "growth_for_these_energies": {"favours_the_defect": "most", "chemical_potentials_from_elements_at_0_K_eV": {"Al": -1.3, "Si": -0.48}, "in_equilibrium_with": ["the phases into which the crystal would decompose, in its place", "solid MgSiP₂ from the Materials Project", "solid AlP from the Materials Project", "solid Mg₃P₂ from the Materials Project", "solid MgP₄ from the Materials Project"]}, "unpaired_electrons": {"0": 1, "-1": 0}}, "ground_state": {"method": "r²SCAN", "program": "our DFT code", "energy_above_hull_meV_per_atom": 54, "magnetic_order": "none"}, "notes_on_the_results": {"notes": ["Charges from +1 to −1 were calculated, in a supercell of 48 atoms whose images lie 10.0 Å apart. There, at one mean-value k-point, away from Γ, VASP relaxed ten defect structures with PBEsol, and then, with r²SCAN, the best at each charge that the defect held. A relaxation stops, often at its first step in the second functional, once it is predicted to gain under 4 meV more in the first or 8 meV in the second, and that gain is counted. One that runs out of steps may have up to 50 meV left. The size correction (after Kumagai and Oba) uses a static permittivity of 10.1 to 10.4 by axis. Of two sites it is on the one that is lowest at a charge of −1, by 0.34 eV in PBEsol. Its other charges were started only there, and on another site its levels may differ.", "Aligned by the mean electrostatic potential, HSE06's valence-band top lies 0.33 eV below r²SCAN's, and its conduction-band bottom 0.07 eV above r²SCAN's, whose gap is 1.58 eV with the supercell's settings. Unless it is said below, a deep level stays put while those edges move, so its depth changes by that edge's shift.", "At a charge of 0 the hole has a wide orbital made of the band's own states, so that hole's energy is counted from the valence-band top, and moves with it from r²SCAN to HSE06.", "At a charge of −1, it has 4 P at 2.36 Å, where Si had 4 P at 2.27 Å. At a charge of 0, with one unpaired electron and 48% of the atoms' spin on seven P, it has 4 P at 2.36 Å, where Si had 4 P at 2.27 Å.", "These energies put the crystal 54 meV per atom above its competing phases of other formulas, so it is taken as level with them, which narrows the chemical potentials' range or fixes them.", "The following capture's numbers are only for information, and aren't settled, since a carrier has a wide orbital, which so small a cell confines. At a charge of 0 the defect can capture an electron from the conduction-band bottom, which frees 1.77 eV. The atoms then move, by 0.6 amu^½ Å in mass-weighted distance, and give 0.09 eV to phonons, so the emission peaks at 1.68 eV. Of that relaxation, 0.04 eV is the correction for the cell's size, mostly for the ions' polarisation beyond it. The motion and its forces are only those within the cell. They relax too little within the cell for the phonons' energy to be told from noise, but by a classical estimate the band is 0.16 eV wide at half its height at 300 K. As it came, that energy is 45 meV, for a Huang–Rhys factor of 2.0, which is only for information. The two states' parabolas cross 7.9 eV up, which is the classical barrier to capture without light. Any error in HSE06's gap passes into these energies.", "With the Fermi level at the valence-band top, the formation energy is 1.43 eV at a charge of +1. By these runs that charge is never stable, and in a larger cell the defect may not keep it.", "With the Fermi level less than 0.44 eV below the conduction-band bottom its energy is below zero, so it would form until it had pushed the Fermi level back. No growth is in equilibrium with so unstable a crystal. Its own atoms' chemical potentials are on average 0.05 eV higher than those that are used, and one element's may be many times that, which would shift the formation energies, but not the levels.", "The level (0/−1) is probably shallow, since nearly all of its depth is the correction for the cell's size. Only the nearest neighbours are listed, so longer bonds may be left out."]}, "run_times": {"this_property": ["Our DFT code, r²SCAN single point (8 atoms, 75 k-points): 4 s on 4 vCPUs (Intel Xeon 6975P-C).", "Our DFT code, HSE06 single point with band energies (8 atoms, 75 k-points, bands at 4 k-points): 44 s on 16 vCPUs (Intel Xeon).", "Our DFT code, r²SCAN single point with band energies (8 atoms, 128 k-points, bands at 4 k-points): 4 s on 4 vCPUs (AMD EPYC 9R45).", "Our DFT code, r²SCAN DFPT Γ-point phonons, permittivity and Born charges with their ground state (8 atoms, 5×5×5 k-mesh, further k-points of its own for the field's response): 52 s on 4 vCPUs (Intel Xeon 6975P-C).", "pydefect, finite-size charge corrections, 16 runs: 2 to 4 s each on 4 vCPUs (AMD EPYC), summing to 48 s.", "Its runs, timed or not, include those on the perfect crystal, and any on an element, but not those behind its hull of competing phases."]}}